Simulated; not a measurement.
{"title": "As in place of Si, by its depth in H-covered 4H-SiC(0001)", "sort": "surface segregation", "process": "epitaxy on 4H-SiC from the vapour, or its doping, pretreatment or contamination", "equation": "As (deep) + Si (shallow) → As (shallow) + Si (deep)", "surface": "H-covered 4H-SiC(0001): the face that ends in Si. Each dangling bond bears H.", "series": [{"series": "surface segregation, as the dopant changes (its sublattice: Si sites; crystal: 4H-SiC; face: (0001); cover: H)", "what_changes": "the dopant", "here": "As"}, {"series": "surface segregation, as the face changes (dopant: As; its sublattice: Si sites; crystal: 4H-SiC; cover: H)", "what_changes": "the face", "here": "(0001)"}], "method": {"slab": "The slab has 10 atomic layers, and was built at the bulk's r²SCAN+rVV10 lattice constants. Its lowest two layers are held, as is the underside's ending of H. The top's reconstruction and cover were chosen, and weren't tested against others. The dopant was relaxed from the lattice's sites. No other form, such as an interstitial, was searched for. For this record DFT relaxed all but the 36 held atoms of the slab's 144 (Si₅₉AsC₆₀H₂₄), in a periodic cell of 10.65 by 10.65 Å at 120° (0.98 nm²) that is 25 Å high. Any DFT that went into making the slab beforehand, as for its lattice constants, was done in our DFT code, another plane-wave PAW code.", "dft": "Plane-wave PAW DFT in VASP 6.6.1, with a cutoff of 500 eV, a 2×2 mesh of k-points shifted from Γ by 0.5 and 0.5 of a step, Gaussian smearing of 0.02 eV and a dipole correction. Each gas is one molecule in a box, at the same cutoff. The PAW datasets are VASP's As_d, C_GW_new, H_GW and Si, whose projectors are applied in real space on slabs. Structures were converged on r²SCAN+rVV10's own forces, to 0.03 eV/Å unless a doubt says otherwise, by our optimiser, in which a learned potential only chooses the next point. Each energy is then a single point from a fresh start, with its total moment held at a whole number. Where a closed shell on a slab had orbitals that polarise easily, or a narrow gap, a start with opposed moments was tried too, and a triplet if that won, if the gap was narrow or, in r²SCAN+rVV10, if one atom had filled and empty levels close together. A molecule with a small gap was tried at other total moments. Other methods began from r²SCAN+rVV10's moments, and on a slab kept an open shell's total. The lowest state is given, and that search can miss a lower one. The values in HSE06-D3(BJ), rev-vdW-DF2 and RPBE are such single points on r²SCAN+rVV10's structures, and not those methods' own minima or saddles. RPBE has no dispersion term, so can put a state that dispersion binds, as it does a large adsorbed molecule, far too high. Short launches in RPBE start each run, seed its spins, and print the charges of r²SCAN+rVV10's orbitals, which they then hold still. Their energies and forces, of which VASP can warn, aren't used.", "search": "Each slab was relaxed by DFT from the built lattice, with no search for rebuilt forms, so a lower form may exist."}, "known_errors": ["This sort of step missed our check against measurements. Against 6 measured segregation enthalpies on Si(001) and Ge(001), r²SCAN+rVV10 was off by 0.29 eV on average (53% of their mean size), and too low in 4. On the same structures the error was 0.30 eV (53%) in HSE06-D3(BJ), 0.26 eV (47%) in rev-vdW-DF2, 0.28 eV (51%) in RPBE. Of 9 differences over 0.3 eV between those cases, r²SCAN+rVV10 had the right sign in 8, and was off by 0.39 eV (72%) on average. The references are all one laboratory's, from growth that may not have reached equilibrium, and no compound was checked. These checks, and any counts of repeated searches, are from calculations in our DFT code, another code. On our DFT code's structures for 81 cases, VASP's barriers and energies differed from that code's by a mean 0.016 eV in r²SCAN+rVV10 (1.4% of their mean size), by 0.009 eV or less in HSE06-D3(BJ) and RPBE (under 1%), and by 0.031 eV in rev-vdW-DF2 (3%). In the 38 quickest of 64 cases that were repeated whole, r²SCAN+rVV10's values differed by a median 0.013 eV (1%). But three of those searches ended with another path or site, and had values up to fourfold, or 1.5 eV, apart.", "In our DFT code, a finer k-mesh moved barriers and reaction energies by under 0.01 eV on average (under 1%), and by 0.17 eV at most.", "Segregation energies can depend more on the k-mesh than that average, where the dopant gives a carrier. A dopant can also give its carrier to the surface's own states, and its energy then needn't have levelled off by the deep reference's layer. Those tests were in our DFT code.", "Energies are electronic ones, extrapolated to no smearing, with no zero-point, thermal or entropy terms and no spin–orbit coupling. They hold for this slab and coverage, and the slab's size wasn't varied for this case."], "doubts": ["Some of these results are doubtful; see the notes after them."], "values": [{"quantity": "segregation energy to the top atomic layer", "definition": "The neutral slab's energy with the As atom there, less that with it in the fifth atomic layer, so it's negative where the shallower site is favoured. There is one As atom to 98 Å² of the face, so neither state is the dilute bulk's. The polytype's hexagonal and cubic sites alternate with depth, so a value may include their difference. In a covered site the As atom starts bonded to that site's H.", "eV": {"r²SCAN+rVV10": -0.23, "HSE06-D3(BJ)": -0.21, "rev-vdW-DF2": -0.22, "RPBE": -0.24}, "agreement": "The slab's 3 methods with dispersion agree on the sign, and span 0.02 eV, or 9% of r²SCAN+rVV10's value. RPBE, without dispersion, has the same sign as r²SCAN+rVV10."}, {"quantity": "segregation energy to the third atomic layer", "definition": "As for the value before, at this site.", "eV": {"r²SCAN+rVV10": -0.01, "HSE06-D3(BJ)": 0.02, "rev-vdW-DF2": -0.01, "RPBE": -0.02}, "agreement": "The slab's 3 methods with dispersion lie on both sides of zero, and span 0.03 eV."}, {"quantity": "segregation energy to the top atomic layer, with that site's H gone to the gas as ½ H₂", "definition": "The energy of the slab with a bare As atom in its top layer and of half a H₂ molecule, less that of the wholly covered slab with the As atom in the fifth atomic layer.", "eV": {"r²SCAN+rVV10": -2.27, "HSE06-D3(BJ)": -2.2, "rev-vdW-DF2": -2.23, "RPBE": -2.29}, "agreement": "The slab's 3 methods with dispersion agree on the sign, and span 0.07 eV, or 3% of r²SCAN+rVV10's value. RPBE, without dispersion, has the same sign as r²SCAN+rVV10."}], "notes": ["HSE06-D3(BJ)'s values, and any that build on them, are less sure for the state “As in the top atomic layer”, the state “As in the third atomic layer” and the state “As in the fifth atomic layer”, where r²SCAN+rVV10's gap is under 0.3 eV, since exact exchange on so few k-points can open a false gap.", "HSE06-D3(BJ)'s exact exchange is on VASP's coarser grid (PRECFOCK = Fast). "], "states": {"about": "All of these are r²SCAN+rVV10's, unless a key names another method. An atom's number is its place in the cell, and a bonded neighbour is any atom within about 1.3 times the sum of the covalent radii, which at a saddle can be a mere contact. An atom's moment is that within its Voronoi cell. A slab's gap and edges are those of the whole thin slab at its k-points, surface states and underside included, so they aren't the material's own. Those points omit Γ, so they can overstate even the slab's gap, and serve only to compare states. Where a molecule has no bound empty level, its LUMO is a state of its box. The dipole is the whole cell's, and is positive where its positive end is on top. Bader's charges are from VASP's smooth valence density, in basins that critic2 found, and in tests lay up to 0.23 e from those of our DFT code (about 6% of Si's, and 10% of H's). ", "each": [{"state": "As in the top atomic layer", "formula": "Si₅₉AsC₆₀H₂₄", "forms_relaxed_by_dft": 1, "bonded_neighbours_Å": {"As5": "H143 1.51, C15 1.92, C19 1.92, C18 1.92"}, "bader_charges_e": {"As5": 1.31}, "moments_muB": {"cell": 1.0}, "gap_eV": {"r²SCAN+rVV10": 0.0, "HSE06-D3(BJ)": 0.0}, "dipole_e_Å": -0.83, "positions_Å": "As5 1.77 3.07 17.76; C15 0.87 1.50 17.15; C18 3.59 3.08 17.15; C19 0.87 4.65 17.15; H143 1.76 3.05 19.27"}, {"state": "As in the third atomic layer", "formula": "Si₅₉AsC₆₀H₂₄", "forms_relaxed_by_dft": 1, "bonded_neighbours_Å": {"As27": "C37 1.92, C41 1.93, C39 1.93, C15 1.93"}, "bader_charges_e": {"As27": 1.35}, "moments_muB": {"cell": 1.0}, "gap_eV": {"r²SCAN+rVV10": 0.0, "HSE06-D3(BJ)": 0.0}, "dipole_e_Å": -0.93, "positions_Å": "C15 0.89 1.54 17.21; As27 0.89 1.54 15.28; C37 -0.01 -0.02 14.63; C39 2.71 1.55 14.63; C41 -0.01 3.12 14.63"}, {"state": "As in the fifth atomic layer", "formula": "Si₅₉AsC₆₀H₂₄", "forms_relaxed_by_dft": 1, "bonded_neighbours_Å": {"As51": "C66 1.93, C63 1.93, C61 1.93, C39 1.94"}, "bader_charges_e": {"As51": 1.33}, "moments_muB": {"cell": 1.0}, "gap_eV": {"r²SCAN+rVV10": 0.0, "HSE06-D3(BJ)": 0.0}, "dipole_e_Å": -1.0, "positions_Å": "C39 2.67 1.55 14.68; As51 2.67 1.54 12.74; C61 3.57 -0.04 12.10; C63 0.85 1.54 12.10; C66 3.58 3.12 12.10"}, {"state": "As in the top atomic layer, without that site's H", "formula": "Si₅₉AsC₆₀H₂₃", "forms_relaxed_by_dft": 1, "bonded_neighbours_Å": {"As5": "C19 2.01, C15 2.01, C18 2.01"}, "bader_charges_e": {"As5": 0.84}, "gap_eV": {"r²SCAN+rVV10": 3.07, "HSE06-D3(BJ)": 3.67}, "band_edges_from_the_vacuum_eV": {"r²SCAN+rVV10": {"highest_filled": -6.22, "lowest_empty": -3.15}, "HSE06-D3(BJ)": {"highest_filled": -6.57, "lowest_empty": -2.9}}, "dipole_e_Å": -1.06, "positions_Å": "As5 1.77 3.07 18.04; C15 0.88 1.52 17.14; C18 3.57 3.07 17.14; C19 0.88 4.63 17.14"}, {"state": "H₂ in the gas", "formula": "H₂", "bonded_neighbours_Å": {"H1": "H2 0.74"}, "bader_charges_e": {"H1": 0.0}, "homo_lumo_gap_eV": {"r²SCAN+rVV10": 10.86, "HSE06-D3(BJ)": 11.46}}]}, "notes_on_the_results": {"doubts": ["In the state “As in the top atomic layer”, the state “As in the third atomic layer” and the state “As in the fifth atomic layer” the slab has no gap over its k-points, as where a carrier spreads through it, so its total moment is only the one that was imposed. "]}, "run_times": ["r²SCAN+rVV10 relaxation in VASP, with the learned potential PET-MAD choosing the steps, 4 runs (143 to 144 atoms): 846 to 1,056 s each on 32 vCPUs (AMD EPYC, Intel Xeon).", "r²SCAN+rVV10 single point in VASP, after a rough start in RPBE, 4 runs (143 to 144 atoms): 329 to 1,101 s each on 32 vCPUs (AMD EPYC).", "r²SCAN+rVV10 relaxation of a molecule in VASP, with the learned potential PET-MAD choosing the steps (2 atoms): 67 s on 8 vCPUs (AMD EPYC).", "r²SCAN+rVV10 single point of a molecule in VASP, after a rough start in RPBE (2 atoms): 107 s on 8 vCPUs (Intel Xeon).", "rev-vdW-DF2 single point in VASP, after a rough start in RPBE, 3 runs (144 atoms): 487 to 505 s each on 32 vCPUs (AMD EPYC).", "RPBE single point in VASP, after a rough start in RPBE, 3 runs (144 atoms): 509 to 908 s each on 32 vCPUs (AMD EPYC).", "HSE06-D3(BJ) single point in VASP, after a rough start in RPBE, 4 runs (143 to 144 atoms): 4,509 to 8,223 s each on 32 vCPUs (AMD EPYC).", "rev-vdW-DF2 single point in VASP, after a rough start in RPBE (143 atoms): 428 s on 16 vCPUs (AMD EPYC).", "RPBE single point in VASP, after a rough start in RPBE (143 atoms): 330 s on 16 vCPUs (AMD EPYC).", "rev-vdW-DF2 single point of a molecule in VASP, after a rough start in RPBE (2 atoms): 34 s on 8 vCPUs (AMD EPYC).", "RPBE single point of a molecule in VASP, after a rough start in RPBE (2 atoms): 19 s on 8 vCPUs (AMD EPYC).", "HSE06-D3(BJ) single point of a molecule in VASP, after a rough start in RPBE (2 atoms): 26 s on 8 vCPUs (AMD EPYC)."]}